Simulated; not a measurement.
{"formula": "Zr2AuAl", "space_group": "P4/mmm", "property": "relaxed structure and formation energy", "method": {"name": "r²SCAN", "program": "our DFT code", "known_error": "On alloys and other crystals with few anions or none in our tests, it missed measured formation enthalpies by 0.05 eV per atom and volumes by 1.5% on average. Its competing phases and elements may have used any of our builds. Put on one zero, their energies agreed within 0.13 meV per atom in nine of ten, but about one magnetic run in fifty ended in another state."}, "notes": ["A learned potential took the relaxation's first steps, and DFT finished it. No distortion of lower symmetry was looked for, except any that an order of spins or orbitals brings, so the crystal may be unstable against one.", "The values with spin–orbit coupling rest on a further run, with no atom moved. All the others leave it out. In our tests on six compounds, our DFT code and VASP differed by 0.01 eV per atom on average in the coupling's effect on the formation energy.", "The hull is built from a list of measured and predicted phases of these elements, in the same method. Most of those were relaxed by a learned potential and then loosely by DFT, which in a few left the potential's cell as it was.", "In our tests the cohesive energies of 22 transition metals missed by 0.4 eV per atom on average, and a compound carries its elements' errors in proportion.", "The states at the Fermi level are averaged over about 0.1 eV.", "The formation energy is relative to ω-Zr (lower in r²SCAN than its usual form), fcc Au and fcc Al.", "Our list of phases has no other structure of this formula, so none was compared."], "structure": {"cell": {"a": 3.071, "c": 8.182}, "sites": [["Zr", "2g", 0, 0, 0.2512], ["Au", "1c", 0.5, 0.5, 0], ["Al", "1d", 0.5, 0.5, 0.5]], "relaxed_in": "r²SCAN", "before_relaxation": {"source": "a calculated one from the Alexandria database", "space_group": "P4/mmm", "cell": {"a": 3.096, "c": 8.157}, "sites": [["Zr", "2g", 0, 0, 0.2526], ["Au", "1c", 0.5, 0.5, 0], ["Al", "1d", 0.5, 0.5, 0.5]]}}, "values": {"formation_energy_eV_per_atom": -0.533, "energy_above_hull_meV_per_atom": 54, "cohesive_energy_eV_per_atom": 5.13, "band_gap_eV": 0.0, "states_at_fermi_level_per_eV_per_atom": 0.82, "unenhanced_sommerfeld_coefficient_mJ_per_K2_per_mol_of_atoms": 1.94, "density_g_per_cm3": 8.75, "volume_Å3_per_atom": 19.29, "magnetic_order": "none", "formation_energy_with_spin_orbit_eV_per_atom": -0.548, "band_gap_with_spin_orbit_eV": 0.0, "states_at_fermi_level_with_spin_orbit_per_eV_per_atom": 0.85, "dimensions_of_bonding": 3, "is_polar": false, "nearest_neighbours_Å": {"Zr–Al": 2.98, "Zr–Au": 2.99}, "neighbours": {"Zr": "4 Al at 2.98 Å, 4 Au at 2.99 Å and 4 Zr at 3.07 Å [cuboctahedron]", "Au": "8 Zr at 2.99 Å and 4 Au at 3.07 Å [cuboctahedron]", "Al": "8 Zr at 2.98 Å and 4 Al at 3.07 Å [cuboctahedron]"}, "lowest_mixture_of_other_formulas": [{"formula": "Zr4AuAl2", "space_group": "Cmmm", "share_of_atoms": 0.5, "formation_energy_eV_per_atom": -0.539, "structure_is_from": "our own calculations"}, {"formula": "ZrAu", "space_group": "P4/nmm", "share_of_atoms": 0.286, "formation_energy_eV_per_atom": -0.599, "structure_is_by_analogy": true}, {"formula": "Zr2AuAl3", "space_group": "R-3m", "share_of_atoms": 0.214, "formation_energy_eV_per_atom": -0.683, "structure_is_by_analogy": true}], "energy_above_that_mixture_meV_per_atom": 54}, "notes_on_the_results": {"notes": ["No lower state came from starting with parallel or opposed spins. The first, coarse run had moments, which died in the relaxation."]}, "run_times": {"relaxation_and_ground_state": ["The learned potential PET-MAD, first guess at the structure, which DFT may not use (4 atoms): 18 s on 4 vCPUs (AMD EPYC).", "Our DFT code, r²SCAN single point, 12 runs: from 5 s (4 atoms, 486 k-points, light settings) to 16 s (8 atoms, 256 k-points, spin-polarised, light settings) on 4 vCPUs (AMD EPYC), summing to 1.9 min.", "Our DFT code, r²SCAN relaxation, 2 runs (4 atoms, 486 k-points, spin-polarised): 16 s (6 steps) and 17 s (5 steps) on 4 vCPUs (AMD EPYC).", "Our DFT code, r²SCAN relaxation (4 atoms, 2,700 k-points, 5 steps): 11 s on 16 vCPUs (AMD EPYC).", "Our DFT code, r²SCAN single point with band energies (4 atoms, 588 k-points, bands at 270 k-points): 12 s on 4 vCPUs (AMD EPYC).", "Our DFT code, r²SCAN single point with density of states (4 atoms, 2,000 k-points): 14 s on 4 vCPUs (AMD EPYC).", "Our DFT code, r²SCAN+SOC single point with density of states (4 atoms, 2,000 k-points): 13 s on 16 vCPUs (AMD EPYC).", "Together these used 19 vCPU-minutes."]}}